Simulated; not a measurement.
{"formula": "Ac2B4O9", "space_group": "P-1", "property": "electric field gradients and quadrupole couplings", "method": {"name": "r²SCAN", "program": "dft", "known_error": "In our tests on 74 crystals, 83 quadrupole couplings of various elements lay typically 10% from the measured ones, and within 25% four times in five, though small ones can be far off."}, "notes": ["The gradients are for atoms at rest. Vzz is the tensor's principal value of largest size. A coupling is the size of eQVzz/h, for the isotope's tabulated quadrupole moment Q (Stone, IAEA, INDC(NDS)-0833, 2021). A site's number counts its element's sites in the structure's order.", "We haven't compared a gradient at Ac1 and Ac2 with measurement, so the known error doesn't cover it.", "The values leave out spin–orbit coupling.", "The remaining notes are on the crystal's structure and ground state.", "The gap in r²SCAN is typically 20 to 30% too narrow, by our tests."], "caution": "Some of these results are doubtful; see the notes after them.", "structure": {"cell": {"a": 6.455, "b": 6.907, "c": 7.862, "alpha": 101.5, "beta": 96.17, "gamma": 102.62}, "sites": [["Ac", "2i", 0.035, 0.0946, 0.2782], ["Ac", "2i", 0.385, 0.68, 0.3541], ["B", "2i", 0.1293, 0.3585, 0.6605], ["B", "2i", 0.1635, 0.6615, 0.9236], ["B", "2i", 0.2189, 0.336, 0.9785], ["B", "2i", 0.492, 0.1643, 0.178], ["O", "2i", 0.0101, 0.765, 0.0122], ["O", "2i", 0.0518, 0.5307, 0.7536], ["O", "2i", 0.062, 0.8061, 0.4271], ["O", "2i", 0.2542, 0.2703, 0.7981], ["O", "2i", 0.2659, 0.5544, 0.0306], ["O", "2i", 0.2724, 0.407, 0.5359], ["O", "2i", 0.3205, 0.838, 0.8881], ["O", "2i", 0.3476, 0.2729, 0.1235], ["O", "2i", 0.4434, 0.0685, 0.311]], "relaxed_in": "r²SCAN", "starting_structure": "a guess, made by putting other elements into another crystal's structure, and relaxing or resizing it with learned potentials"}, "values": {"sites": {"Ac1": {"Vzz_1e21_V_per_m2": -19.5, "asymmetry": 0.69}, "Ac2": {"Vzz_1e21_V_per_m2": 31.4, "asymmetry": 0.75}, "B1": {"Vzz_1e21_V_per_m2": 0.74, "asymmetry": 0.62, "Vzz_axis": "towards a neighbouring O", "isotope": "11B", "quadrupole_coupling_size_MHz": 0.731, "highest_NQR_line_MHz": 0.388}, "B2": {"Vzz_1e21_V_per_m2": -0.39, "asymmetry": 0.97, "isotope": "11B", "quadrupole_coupling_size_MHz": 0.379, "highest_NQR_line_MHz": 0.217}, "B3": {"Vzz_1e21_V_per_m2": 0.71, "asymmetry": 0.52, "Vzz_axis": "at 79° to its shortest bond (to O)", "isotope": "11B", "quadrupole_coupling_size_MHz": 0.699, "highest_NQR_line_MHz": 0.365}, "B4": {"Vzz_1e21_V_per_m2": 2.63, "asymmetry": 0.34, "Vzz_axis": "at 87° to its shortest bond (to O)", "isotope": "11B", "quadrupole_coupling_size_MHz": 2.58, "highest_NQR_line_MHz": 1.31}, "O1": {"Vzz_1e21_V_per_m2": 8.7, "asymmetry": 0.6, "isotope": "17O", "quadrupole_coupling_size_MHz": 5.39, "highest_NQR_line_MHz": 1.52}, "O2": {"Vzz_1e21_V_per_m2": 8.9, "asymmetry": 0.92, "isotope": "17O", "quadrupole_coupling_size_MHz": 5.51, "highest_NQR_line_MHz": 1.48}, "O3": {"Vzz_1e21_V_per_m2": 5.86, "asymmetry": 0.16, "isotope": "17O", "quadrupole_coupling_size_MHz": 3.63, "highest_NQR_line_MHz": 1.08}, "O4": {"Vzz_1e21_V_per_m2": 8.25, "asymmetry": 0.79, "isotope": "17O", "quadrupole_coupling_size_MHz": 5.1, "highest_NQR_line_MHz": 1.4}, "O5": {"Vzz_1e21_V_per_m2": 9.03, "asymmetry": 0.89, "isotope": "17O", "quadrupole_coupling_size_MHz": 5.59, "highest_NQR_line_MHz": 1.51}, "O6": {"Vzz_1e21_V_per_m2": 5.98, "asymmetry": 0.32, "isotope": "17O", "quadrupole_coupling_size_MHz": 3.7, "highest_NQR_line_MHz": 1.09}, "O7": {"Vzz_1e21_V_per_m2": 8.79, "asymmetry": 0.53, "isotope": "17O", "quadrupole_coupling_size_MHz": 5.44, "highest_NQR_line_MHz": 1.56}, "O8": {"Vzz_1e21_V_per_m2": 10.1, "asymmetry": 0.6, "isotope": "17O", "quadrupole_coupling_size_MHz": 6.25, "highest_NQR_line_MHz": 1.77}, "O9": {"Vzz_1e21_V_per_m2": -6.05, "asymmetry": 0.72, "isotope": "17O", "quadrupole_coupling_size_MHz": 3.74, "highest_NQR_line_MHz": 1.04}}}, "ground_state": {"method": "r²SCAN", "program": "dft", "energy_above_hull_meV_per_atom": 27, "magnetic_order": "none"}, "notes_on_the_results": {"notes": ["By Löwdin's projections, B1's p orbital along the axis of Vzz holds 0.57 electrons, and the two across it 0.60 each on average; B3's p orbital along the axis of Vzz holds 0.56 electrons, and the two across it 0.60 each on average; B4's p orbital along the axis of Vzz holds 0.50 electrons, and the two across it 0.63 each on average. These counts move charge from anions to cations, so they compare only between sites with like neighbours, and to about 0.03 electron. In our tests an imbalance of under 0.2 electron followed the gradient poorly.", "Where the asymmetry is near 1, Vzz's sign and axis say little."]}, "run_times": {"this_property": ["r²SCAN single point with electric field gradients (30 atoms, 120 k-points): 25 s on 16 vCPUs (Intel Xeon).", "r²SCAN single point (30 atoms, 120 k-points): 38 s on 16 vCPUs (Intel Xeon).", "Together these used 17 vCPU-minutes."]}}